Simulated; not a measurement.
{"formula": "Y3ScRu4", "space_group": "P4/mmm", "property": "electric field gradients and quadrupole couplings", "method": {"name": "r²SCAN", "program": "dft", "known_error": "In our tests on 74 crystals, 83 quadrupole couplings of various elements lay typically 10% from the measured ones, and within 25% four times in five, though small ones can be far off."}, "notes": ["The gradients are for atoms at rest. Vzz is the tensor's principal value of largest size. A coupling is the size of eQVzz/h, for the isotope's tabulated quadrupole moment Q (Stone, IAEA, INDC(NDS)-0833, 2021). A site's number counts its element's sites in the structure's order."], "caution": "Some of these results are doubtful; see the notes after them.", "values": {"sites": {"Y1": {"Vzz_1e21_V_per_m2": -1.35, "asymmetry": 0.0}, "Y2": {"Vzz_1e21_V_per_m2": -1.51, "asymmetry": 0.0}, "Sc": {"Vzz_1e21_V_per_m2": 1.21, "asymmetry": 0.0, "Vzz_axis": "along c", "isotope": "45Sc", "quadrupole_coupling_size_MHz": 6.45, "highest_NQR_line_MHz": 1.38}, "Ru1": {"Vzz_1e21_V_per_m2": 1.39, "asymmetry": 0.0, "isotope": "101Ru", "quadrupole_coupling_size_MHz": 15.5, "highest_NQR_line_MHz": 4.65}, "Ru2": {"Vzz_1e21_V_per_m2": -0.85, "asymmetry": 0.0, "isotope": "101Ru", "quadrupole_coupling_size_MHz": 9.43, "highest_NQR_line_MHz": 2.83}}}, "structure": {"cell": {"a": 3.34, "c": 13.397}, "sites": [["Y", "1a", 0, 0, 0], ["Y", "2g", 0, 0, 0.256], ["Sc", "1b", 0, 0, 0.5], ["Ru", "2h", 0.5, 0.5, 0.1281], ["Ru", "2h", 0.5, 0.5, 0.3854]], "relaxed_in": "r²SCAN", "starting_structure": "a calculated one from the Alexandria database"}, "ground_state": {"method": "r²SCAN", "program": "dft", "energy_above_hull_meV_per_atom": 48, "magnetic_order": "none"}, "notes_on_the_results": {"notes": ["At Y1, Y2, Ru1 and Ru2, a coarser mesh of k-points may change the gradient by up to a quarter, or by 0.04 × 10²¹ V/m² where it is small."]}, "run_times": {"this_property": ["r²SCAN single point with electric field gradients (8 atoms, 2,592 k-points): 13 s on 16 vCPUs (AMD EPYC).", "r²SCAN single point with electric field gradients (8 atoms, 1,200 k-points): 29 s on 4 vCPUs (AMD EPYC).", "Together these used 5.4 vCPU-minutes."]}}